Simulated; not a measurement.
{"formula": "La9Al3N2", "space_group": "P-3m1", "property": "magnetic moments under pressure", "method": {"name": "r²SCAN, from cells of slightly less and more volume with the shape and atoms relaxed, at 0 K", "program": "dft", "known_error": "In our tests of r²SCAN on three strongly magnetic metals, the net moment's fall with pressure was within 12% of the measured one in two of them, but three times too small in YFe₂, and in 29 crystals whose d ln m/d ln V was 1 or more, another meta-GGA found no magnetic order in half, and typically differed by a factor of two in the rest."}, "notes": ["The remaining notes are on the crystal's structure and ground state.", "r²SCAN can give a metal moments that are too large, or that the real one lacks, and can choose the wrong order."], "caution": "The crystal's structure or ground state is in some doubt; see the notes after the results.", "structure": {"cell": {"a": 7.173, "c": 8.782}, "sites": [["La", "3e", 0.5, 0, 0], ["La", "6i", 0.1706, 0.8294, 0.3295], ["Al", "1a", 0, 0, 0], ["Al", "2d", "1/3", "2/3", 0.6656], ["N", "2d", "1/3", "2/3", 0.1735]], "relaxed_in": "r²SCAN", "starting_structure": "a calculated one from the Alexandria database"}, "values": {"log_moment_slope_with_log_volume": 2.3, "hydrostatic_bulk_modulus_GPa": 48.4}, "ground_state": {"method": "r²SCAN", "program": "dft", "energy_above_hull_meV_per_atom": 44, "magnetic_order": "ferromagnetic", "kind_of_order_is_decided_in_this_method": false}, "notes_on_the_results": {"notes": ["With 2% less and more volume (steps of 0.02 in ln V), and the shape and atoms relaxed, in the same magnetic order, the pressure changes by +1.00 and −0.93 GPa, which is a bulk modulus of 48.4 GPa. Each 1% of volume changes a by 0.32% and c by 0.35%.", "The integral of the spin density's size, which is 0.11 μB per atom, changes by −4.30% when squeezed and by +4.88% when stretched, so d ln m/d ln V is 2.30. The net moment changes by −0.045 and +0.049 μB per formula unit.", "The remaining notes are on the crystal's structure and ground state.", "The magnetic order is undecided, since a rougher run with opposed spins, which are slight within the atomic spheres, ended near or below parallel spins and wasn't followed up."]}, "run_times": {"this_property": ["r²SCAN relaxation in a fixed cell, 5 runs (14 atoms, 288 k-points, spin-polarised): from 41 s (2 steps) to 80 s (4 steps) on 16 vCPUs (AMD EPYC), summing to 4.9 min."]}}